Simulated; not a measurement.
{"material": "amorphous Si₇₈Zr₂₂ oxynitride with 55% N", "nominal_atomic_percent": {"N": 33.59, "O": 27.48, "Si": 30.37, "Zr": 8.56}, "how_its_cells_were_made": "The learned potential PET-MAD-S 1.6 cooled 6 melts of about 101 atoms (starting temperature 3700 to 4400 K) at 81 to 97 K/ps, with its pressure corrected to DFT's, to 45% of their starting temperature, and then to 300 K in a few ps. VASP, in r²SCAN+rVV10 without spin, then relaxed each glass's atoms and volume at 0 K. Springs kept the hot anions from pairing. So fast a quench leaves more disorder than a real glass has, and the composition may really crystallise or unmix.", "cell": "Number 3 of 6. One cell's values scatter about the glass's.", "atoms_in_the_cell": {"N": 34, "O": 27, "Si": 30, "Zr": 9}, "structure": {"method": "A learned potential's quench, last relaxed in r²SCAN+rVV10 by our DFT code.", "cubic_cell_side_angstrom": 10.904, "positions_angstrom": {"N": [[8.47, 1.24, 6.4], [0.07, 4.29, 10.37], [4.59, 0.15, 3.01], [5.78, 0.95, 7.45], [10.18, 3.77, 1.98], [0.35, 10.1, 0.0], [2.85, 0.78, 7.64], [9.91, 7.59, 4.86], [1.58, 2.57, 0.72], [6.79, 10.41, 4.93], [2.18, 5.01, 5.64], [3.67, 2.34, 9.72], [2.62, 7.42, 6.77], [4.81, 6.57, 5.92], [10.36, 4.34, 4.91], [6.8, 6.6, 9.69], [0.06, 1.07, 6.63], [1.33, 9.48, 7.83], [3.66, 2.36, 1.9], [2.83, 9.01, 1.24], [9.53, 10.9, 8.84], [9.14, 5.41, 8.67], [1.4, 2.75, 3.53], [4.26, 9.29, 7.29], [4.33, 8.84, 4.45], [9.74, 1.7, 0.18], [9.72, 8.21, 8.15], [2.46, 5.31, 2.09], [8.03, 6.66, 6.41], [9.31, 2.71, 8.69], [8.06, 4.03, 10.86], [4.95, 4.96, 2.88], [6.83, 4.51, 5.08], [7.62, 9.63, 7.16]], "O": [[6.72, 4.2, 8.53], [7.05, 8.15, 1.14], [1.76, 0.28, 2.11], [0.89, 1.32, 9.31], [9.78, 10.08, 5.11], [4.3, 6.85, 0.77], [5.19, 8.81, 10.38], [9.57, 8.51, 2.25], [0.67, 7.08, 10.77], [4.26, 4.7, 7.51], [7.77, 9.17, 9.87], [2.83, 0.01, 10.38], [6.27, 2.53, 2.97], [8.81, 6.21, 1.22], [9.89, 1.73, 4.02], [10.78, 6.29, 2.84], [1.72, 10.21, 5.42], [7.79, 4.55, 2.81], [2.81, 8.14, 9.57], [0.45, 4.02, 7.57], [1.13, 8.48, 3.73], [7.7, 7.25, 3.53], [4.11, 4.4, 0.23], [4.26, 0.31, 5.47], [4.21, 2.68, 4.39], [6.96, 1.8, 9.94], [10.86, 6.32, 6.8]], "Si": [[10.6, 7.8, 3.32], [9.79, 0.8, 5.35], [8.42, 2.46, 10.18], [10.3, 4.13, 8.82], [7.09, 0.22, 6.5], [1.46, 0.1, 6.85], [3.29, 3.0, 0.34], [0.55, 4.84, 6.15], [9.34, 6.65, 7.55], [6.29, 4.11, 3.49], [7.65, 5.21, 9.57], [10.55, 0.52, 10.12], [10.66, 3.16, 3.67], [9.6, 1.35, 7.71], [3.82, 8.21, 0.09], [1.91, 10.3, 0.66], [6.68, 8.08, 10.43], [8.24, 7.55, 2.01], [2.03, 1.93, 2.23], [4.78, 1.84, 3.08], [4.17, 8.11, 5.96], [4.33, 0.13, 7.05], [5.21, 10.37, 4.42], [8.68, 4.58, 1.44], [3.41, 5.75, 6.59], [10.85, 2.98, 0.51], [2.53, 1.18, 9.27], [8.57, 9.48, 8.51], [2.85, 8.64, 8.0], [4.06, 5.44, 1.53]], "Zr": [[3.03, 4.19, 3.85], [0.71, 5.6, 1.14], [2.88, 9.64, 3.28], [8.14, 8.74, 5.33], [8.66, 5.65, 4.61], [0.37, 8.53, 9.56], [0.62, 8.41, 5.91], [5.54, 2.54, 8.77], [6.28, 5.43, 6.77]]}}, "density": {"method": "The volume that VASP's r²SCAN+rVV10 gave after the learned potential's quench.", "known_error": "It was 4% from the measured density (root mean square) in 45 oxide glasses and dense films.", "g_per_cm3": 3.29}, "thermal_conductivity": {"method": "Calculated by the harmonic theory of Allen and Feldman, in r²SCAN+rVV10 without spin, by our plane-wave PAW DFT code. That relaxed the cell's atoms again at its volume, to 0.003 eV/Å, and found its force constants by perturbation theory, at 500 eV and Γ. They were interpolated to 4×4×4 wavevectors, with the long-ranged forces of the Born charges. A mode's diffusivity sums its couplings to the others by the heat flux, and we gave that sum's delta function a Gaussian's standard deviation of 1.6 meV, which is four spacings of the lower half of the modes. The modes have Bose–Einstein statistics, and the structure is frozen at every temperature. Anharmonicity, the long free paths of sound waves, any electrons' heat and a film's interfaces are left out.", "known_error": "It usually reads low, and it failed its check on films. For about 55 bulk oxide glasses at room temperature, it gave a median 0.8 of the measured value, and 0.65 to 1.1 for eight in ten. About a quarter of those were measured as diffusivities, which we multiplied by our own heat capacities. For 19 oxide and nitride films the median was 0.8 too, but that range was 0.5 to 1.6, and it predicted the changes between one laboratory's films no better than assuming none. In–Zn and In–Ga–Zn oxides read 0.45 to 0.75, and no oxide of Hf or Zr could be checked. Other temperatures are nearly unchecked, and the cold values can be much lower still, as Si₃N₄'s was at 100 K.", "at_300_k_w_per_m_k": 0.834, "along_x_y_and_z_at_300_k_w_per_m_k": [0.868, 0.79, 0.844], "by_temperature_w_per_m_k": {"100 K": 0.351, "150 K": 0.522, "200 K": 0.655, "250 K": 0.756, "300 K": 0.834, "400 K": 0.942, "500 K": 1.01, "600 K": 1.05}}, "dielectric_response": {"method": "Perturbation theory in r²SCAN+rVV10 by our DFT code, on a shifted 2×2×2 mesh, with the ions' part from the harmonic modes at Γ. One soft mode can dominate that part in a cell.", "known_error": "These weren't themselves checked against measurements. In 356 oxide cells both constants were a median 2% above those of a method in VASP, whose static constant erred by about 25% against measured oxides. That one was 1.6 to 1.8 times too high for five of nine films with much La or Zr, and only 0.4 to 0.6 of the four highest measured constants, those of Nb₂O₅, SrTa₂O₆, LaLuO₃ and a bismuth borate.", "electronic_dielectric_constant": 3.73, "static_dielectric_constant": 9.04, "mean_born_charges_e": {"N": -2.41, "O": -2.04, "Si": 3.23, "Zr": 4.48}}, "run_times": ["r²SCAN+rVV10 relaxation, perturbation theory with a field and Allen–Feldman sums in our DFT code (100 atoms): 415 s on 16 vCPUs (AMD EPYC)."]}